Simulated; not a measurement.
{"property": "XPS core-level shifts at a defect", "host": "zinc-blende GaAs", "formula": "GaAs", "space_group": "F-43m", "defect": "an interstitial N", "symbol": "N_i(-1)", "charge": -1, "series": ["Core-level shifts of N in zinc-blende GaAs", "Core-level shifts of the host's atoms around an interstitial guest in zinc-blende GaAs"], "method": "Every value is calculated by DFT, and not measured, in the plane-wave PAW program VASP 6.6.1. The cell has 216 sites, on a lattice from r²SCAN in our DFT code, with one mean-value k-point, a cutoff of 410 eV, a finer grid for the density than usual and the PAW files As_GW, Ga_GW and N. The Ga that gets a hole has Ga_d_GW instead, whose d shell is in the valence, both with the hole and without, but not in the relaxation or the table of atoms. The start is the lowest state of this charge in an earlier search of many sites, shapes and spins, in r²SCAN and HSE06. Its relaxation is in the meta-GGA r²SCAN, as a closed shell. That state's bonds, charges and core levels are used to choose at most three atoms, within 5.5 Å of the defect. On that structure, r²SCAN, the screened hybrid HSE06 and the GGA PBEsol give each one's binding energy as the difference of two total energies (ΔSCF), without and with a whole core hole. Its electron leaves the cell, the valence electrons relax, and the atoms and the other core electrons are held. The hole has no spin, and there is no spin–orbit coupling. Such an energy holds a constant of the PAW file, so only its shift is given, from a reference in the same supercell. Our own code aligns each cell with the perfect one by its far atoms' core levels, and takes out the potential of a charged defect's images, as Kumagai and Oba's point charges (Phys. Rev. B 89, 195205) in the crystal's calculated static permittivity. Bader charges are from critic2, with the smooth valence density summed in the whole density's basins, so they can differ from all-electron ones. The warm-ups start from neutral atoms' density, which in a charged cell draws a harmless warning from VASP's mixer (BRMIX).", "definitions": "A positive shift is to a higher binding energy. It's that between two peaks of one sample, with one Fermi level, in the limit of few defects. A defect that moves the Fermi level also moves all the peaks together, which isn't counted. A charged defect's own potential is counted, with no screening by free carriers or by a nearby defect of the other sign. The initial-state part is from the Kohn–Sham core level in the ground state, and the screening part is the rest, which is negative where the electrons screen the hole better than at the reference. The final state is the one that an SCF with a closed shell reached, and there are no satellites, widths or intensities. Few atoms lie beside a dilute defect, so a shift doesn't show that its peak could be seen. A small v is a vacancy.", "lab_check": "This method missed its lab check, whose mark was a mean miss of 25%. On 36 shifts of a host's atom with one or two known bonds changed, r²SCAN's mean miss was 0.63 eV, or 56% of the measured shifts' mean size (59% in HSE06 and 52% in PBEsol). Of the 34 that were measured at 0.3 eV or more, it gave 33 the right sign and 1 almost no shift, but it gave the smaller shift of Si–H in silicon the wrong sign. All are lines of O, C, Si, Ge or As, so no metal's line was checked, and none was measured at a lone defect in a bulk crystal. They are of the same bond at a surface, at an interface or in a film, where its strain, screening and charge differ. Our shift was too large in 13 of the 14 where our defect was charged (mostly O–H), and too small in 15 of the 22 where it was neutral. On 6 shifts between two forms of a guest, mostly in heavily doped or implanted samples, r²SCAN's mean miss was 2.55 eV (89%), with every sign right. Most of that miss is from two shifts in SiO₂ between forms of opposite charge, which it made about 2.5 times too large.", "known_error": "In our tests in r²SCAN, a cell about twice as large moved 35 shifts at 16 charged defects by a mean 0.02 eV (1.5% of their mean size) and at most 0.08, and 12 shifts at 6 neutral ones by a mean 0.04 eV (6%) and at most 0.15, at a deep defect in silicon. A cutoff of 600 eV with harder PAW files for the light elements moved 20 shifts by a mean 0.01 eV (0.7%). Like atoms' core levels in the perfect cells differ by up to 0.04 eV, and mostly by under 0.01, so a shift of under 0.1 eV means little. Searching 47 defects again, with three times the random moves, found a state that was over 0.1 eV lower at 5 of their 154 stable charges (3%), all in oxides.", "notes": ["With one k-point, atoms that should be alike beside a deep defect in silicon can differ in their places and shifts, and the most shifted of them is the one given. This host's narrow gap probably gives it the same error.", "This PAW file for As freezes the shallow 3d shell that holds the hole, which can put its shifts off, above all beside O or F. "], "lines": [{"line": "N 1s", "atom": "N1", "which": "the defect's own N", "neighbours_in_r²SCAN": "1 As at 1.84 Å and 2 Ga at 1.87 to 1.91 Å", "Bader_charge_in_r²SCAN_e": -1.38, "against": "the line of N_As(0) in the same crystal", "shift_eV": {"r²SCAN": -1.89, "HSE06": -1.99, "PBEsol": -1.73}, "agreement_between_methods": "The three methods agree on the sign. They span 0.26 eV, or 14% of their mean size.", "parts_in_r²SCAN_eV": {"initial_state": -2.22, "screening": 0.33}, "alignment_and_images_included_in_r²SCAN_eV": -0.12, "reference_sites_in_r²SCAN": [{"neighbours": "4 Ga at 2.07 Å", "Bader_charge_e": -1.34}]}, {"line": "As 3d", "atom": "As2", "which": "the As whose bonds the defect changes most, or one of several such, which is on or near a site of its own, 1.8 Å from the nearest part of the defect", "neighbours_in_r²SCAN": "1 N at 1.84 Å and 3 Ga at 2.37 to 2.69 Å", "Bader_charge_in_r²SCAN_e": 0.0, "against": "the line of As in the perfect crystal", "shift_eV": {"r²SCAN": -0.78, "HSE06": -0.84, "PBEsol": -0.7}, "agreement_between_methods": "The three methods agree on the sign. They span 0.14 eV, or 18% of their mean size.", "parts_in_r²SCAN_eV": {"initial_state": -0.83, "screening": 0.05}, "alignment_and_images_included_in_r²SCAN_eV": -0.15, "reference_sites_in_r²SCAN": [{"neighbours": "4 Ga at 2.45 Å", "Bader_charge_e": -0.67}]}, {"line": "Ga 2p", "atom": "Ga4", "which": "the Ga whose bonds the defect changes most, or one of several such, which is on or near a site of its own, 1.9 Å from the nearest part of the defect", "neighbours_in_r²SCAN": "1 N at 1.91 Å and 4 As at 2.42 to 2.69 Å", "Bader_charge_in_r²SCAN_e": 0.94, "against": "the line of Ga in the perfect crystal", "shift_eV": {"r²SCAN": -0.5, "HSE06": -0.52, "PBEsol": -0.47}, "agreement_between_methods": "The three methods agree on the sign. They span 0.05 eV, or 10% of their mean size.", "parts_in_r²SCAN_eV": {"initial_state": -0.63, "screening": 0.13}, "alignment_and_images_included_in_r²SCAN_eV": -0.15, "reference_sites_in_r²SCAN": [{"neighbours": "4 As at 2.45 Å", "Bader_charge_e": 0.67}]}], "structure_in_r²SCAN": {"shape": "One N lies between the sites, with 1 As at 1.84 Å and 2 Ga at 1.87 to 1.91 Å. Of the host's other atoms, these have drawn apart: As–Ga from 2.45 to 3.28 Å.", "largest_force_eV_per_Å": 0.03, "triplet_above_the_closed_shell_at_this_structure_and_k_point_eV": 1.12, "references": {"N_As(0)": "One N lies on a 4-fold site of As, with 4 Ga at 2.07 Å."}, "primitive_cell_Å": ["2.8340 -2.8341 0.0000", "-2.8340 0.0000 -2.8340", "2.8340 2.8341 0.0000"], "supercell_matrix": [[3, 6, 3], [3, 0, 3], [3, 0, -3]], "nearest_image_Å": 17}, "run_times": ["r²SCAN relaxation in VASP, with core levels and a triplet's single point, 2 runs (216 to 217 atoms): 2,108 to 2,160 s each on 16 vCPUs (AMD EPYC, Intel Xeon).", "r²SCAN relaxation of the perfect cell in VASP, with core levels (216 atoms): 655 s on 16 vCPUs (AMD EPYC).", "r²SCAN single point in VASP, and its Bader charges in critic2, 3 runs (216 to 217 atoms): 976 to 1,257 s each on 16 vCPUs (AMD EPYC, Intel Xeon).", "r²SCAN single points without a core hole and with each, in VASP, from a semilocal warm-up, 5 runs (216 to 217 atoms): 730 to 2,345 s each on 16 vCPUs (AMD EPYC).", "HSE06 single point without a core hole, in VASP, from a semilocal warm-up, 5 runs (216 to 217 atoms): 1,531 to 3,233 s each on 16 vCPUs (AMD EPYC, Intel Xeon).", "HSE06 single point with a core hole, in VASP, from a semilocal warm-up, 6 runs (216 to 217 atoms): 1,613 to 3,195 s each on 16 vCPUs (AMD EPYC, Intel Xeon).", "PBEsol single points without a core hole and with each, in VASP, from a semilocal warm-up, 5 runs (216 to 217 atoms): 564 to 1,205 s each on 16 vCPUs (AMD EPYC, Intel Xeon).", "PBEsol single point without a core hole, in VASP, from a semilocal warm-up (216 atoms): 140 s on 16 vCPUs (Intel Xeon)."]}